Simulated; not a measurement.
{"material": "amorphous SiO₂/largely crystalline HfO₂ with an oxide layer of 50% La and 50% W, at 10.9×10¹⁴ cations/cm²", "family": "thinner and thicker dipole layers between amorphous silica and largely crystalline hafnia", "design": {"dopant": "W", "codopant": "La", "share": 50, "cations": 12}, "added_cations_1e14_per_cm2": {"La": 5.44, "W": 5.44}, "method": "Learned potentials made this structure. NEP89 quenched the two films, and PET-MAD relaxed them, and then, with every mass set to 25 u, melted the middle of the stack at 5000 K, held it at 3200 K for 4.5 ps, cooled it to 1400 K in 9 ps and then to 100 K, and relaxed it. r²SCAN at 500 eV (PAW, Γ point, dipole correction) then relaxed it for up to 12 steps, towards 0.12 eV/Å. Atoms tagged 0 stayed where the potentials put them, and those tagged 2 moved as one body. The undoped stacks' and crystalline oxides' values were calculated beforehand in the DFT code, with the same PAW files. A threshold shift is the vacuum step of a blank, which is the same stack with a layer of HfO₂, less this stack's. The blank's layer has as many cations as this one. What HSE06 adds to the blank is taken from a blank with eight. No cell was tested for whether bonds still join the silica to the hafnia.", "check_against_measurements": "At this dose the method failed its check. With La, Al and Y, mean shifts from the blank were 0.37 V off, where predicting no shift gives 0.29, though the three came out in the measured order. From the stack with no layer, which wasn't the check's zero, they were 0.20 V off. The measured values were interpolated or scaled from other doses, and the other elements and quantities are unchecked at this one. Measured with La alone, in other stacks: −55 mV for each 10¹⁴/cm² (Suarez-Segovia et al., IEEE Electron Device Letters), and −0.35 V from a cap of unknown dose (Sato et al., VLSI Symposium 2008). No measured shift was compared for W.", "limits": "There is no silicon channel, gate metal or fixed charge, and the layer was put at the interface by hand. The potentials have no explicit long-range electrostatics. PET-MAD's energies favour large dipoles more than r²SCAN's do, so it probably exaggerates differences between layers. The slab's free faces can set its gap. The melt's height is fixed by an assumed volume for each oxide, which the added thickness mostly repeats.", "note": "This is one small glass. Its step scatters from glass to glass by 0.6 to 1.2 V, depending on the layer, so only the mean of many is a prediction. A state's shares are as the DFT code divides it among the atoms, and another division would give other shares.", "zero_of_the_shifts": "The blank only adds HfO₂ to HfO₂, which should shift nothing, yet its vacuum step lies 0.41 ± 0.05 V from that of the stack with no layer, for an unknown cause. So the zero of these shifts is unsure by about that much, and those from the blank were mostly more negative than the measured ones.", "threshold_shift_of_all_cells_V": {"mean": -0.725, "standard_error": 0.071, "cells": 125, "mean_from_the_stack_with_no_layer": -0.318}, "r2SCAN": {"vacuum_step_hafnia_less_silica_eV": -0.987, "slab_gap_eV": 1.945, "highest_filled_state_shares": {"Si": 0.07, "O": 0.93, "Hf": 0.0, "W": 0.0, "La": 0.0}, "lowest_empty_state_shares": {"Si": 0.01, "O": 0.38, "Hf": 0.03, "W": 0.56, "La": 0.03}, "threshold_shift_V": -1.241, "largest_force_left_eV_per_angstrom": 0.255, "dopants": {"La": {"effective_coordination_number": 5.74, "oxygen_bond_angstrom": 2.432, "share_of_its_oxygens_on_Si": 0.23, "share_of_its_oxygens_on_Hf": 0.5}, "W": {"effective_coordination_number": 4.45, "oxygen_bond_angstrom": 1.828, "share_of_its_oxygens_on_Si": 0.13, "share_of_its_oxygens_on_Hf": 0.6}}, "Si_O_Si_bridges": 43, "oxygens_on_one_Si": 10, "O_O_bonds": 0}, "structure_from_the_learned_potentials": {"cell_angstrom": [10.5, 10.5, 32.0], "elements": "Si O O O O O O Si O Si O O Si O Si Si O O O O O O O Si O Si Si Si O Si O O Si O Si O O O Si Si O O O O O O Si Si O O O O O O Si Si O O O O O Si Si O O O O Si O Si O Si O Hf Hf O Hf Hf Hf O O Hf Hf O O Hf Hf O Hf O O O O O O O Hf O Hf Hf O O O Hf O O O O O O Hf O O Hf O O O Hf O O O Hf O O O Hf O Hf O O O O O O O Hf Hf O Hf Hf O O O O W O La O O O W O O La O O La O O O La O O W W W La O O O O O O O O O O O O La W O O", "tags": "000101010101000101100110101010011100000101101001111000110010110010111110122221212221221211212122211112212211221111111222222112211121212112212111111111111111111111111111111111111111111", "positions_angstrom": [[4.192, 7.309, 6.317], [10.113, 2.678, 6.993], [5.676, 0.878, 5.195], [2.83, 7.156, 13.665], [7.445, 2.252, 6.7], [6.203, 9.936, 12.196], [2.158, 2.069, 6.472], [5.008, 9.99, 11.112], [2.629, 6.923, 6.089], [2.53, 6.671, 15.225], [1.363, 6.406, 8.418], [2.313, 7.09, 10.953], [7.486, 5.762, 8.651], [6.693, 7.176, 8.538], [5.198, 10.013, 6.014], [9.403, 1.36, 10.328], [8.448, 8.192, 6.45], [7.115, 5.298, 10.233], [3.567, 10.099, 11.885], [10.499, 6.681, 6.05], [5.989, 3.708, 5.327], [2.932, 2.549, 10.837], [10.338, 7.927, 9.993], [3.377, 1.341, 7.267], [9.305, 10.323, 10.949], [1.363, 6.176, 6.79], [3.531, 0.405, 13.358], [5.959, 2.256, 6.077], [5.157, 1.03, 10.471], [1.162, 3.162, 7.153], [6.44, 9.789, 7.035], [0.644, 3.085, 12.455], [0.969, 6.732, 9.98], [0.525, 1.499, 10.139], [8.837, 1.728, 7.298], [5.156, 6.067, 5.958], [8.263, 9.516, 8.853], [6.666, 4.734, 7.697], [5.213, 7.354, 9.155], [0.814, 2.092, 13.766], [4.788, 8.552, 5.411], [5.309, 3.646, 11.254], [4.701, 5.901, 9.677], [4.737, 2.256, 7.177], [8.687, 2.231, 11.45], [1.644, 3.34, 8.709], [6.424, 5.077, 6.103], [5.57, 5.189, 10.842], [4.803, 6.088, 12.108], [9.899, 1.538, 14.276], [8.616, 7.042, 14.851], [8.926, 6.031, 7.968], [8.643, 1.626, 8.905], [3.774, 10.405, 6.683], [4.443, 2.247, 11.297], [0.876, 4.636, 12.109], [4.245, 7.67, 7.915], [7.83, 5.786, 5.603], [5.088, 8.638, 10.178], [1.404, 4.589, 6.467], [8.07, 8.072, 11.379], [8.942, 8.855, 10.281], [8.938, 6.659, 6.457], [8.978, 0.225, 6.685], [4.255, 10.121, 14.476], [2.813, 1.052, 8.764], [1.99, 1.003, 13.543], [1.935, 2.069, 9.664], [2.457, 4.928, 12.378], [3.115, 6.412, 12.23], [10.47, 5.487, 13.2], [8.029, 9.513, 7.243], [6.342, 7.832, 17.044], [9.581, 1.531, 26.378], [4.333, 9.365, 25.277], [0.834, 7.926, 26.802], [6.082, 1.53, 26.379], [0.913, 8.096, 20.884], [9.581, 6.781, 26.377], [4.308, 6.804, 23.02], [2.583, 8.248, 24.985], [7.831, 9.368, 25.28], [2.582, 6.777, 26.374], [3.0, 6.923, 20.856], [0.828, 5.485, 26.744], [0.832, 4.114, 25.276], [2.81, 5.445, 19.389], [7.827, 5.487, 26.751], [2.562, 5.639, 22.717], [0.919, 6.842, 22.506], [7.833, 2.68, 26.804], [0.618, 1.412, 22.828], [6.082, 3.0, 24.989], [5.862, 4.835, 16.822], [7.833, 7.929, 26.805], [4.331, 7.926, 26.803], [7.83, 4.117, 25.279], [9.305, 7.27, 21.177], [7.755, 7.486, 19.987], [4.336, 8.297, 21.641], [8.579, 1.502, 22.058], [2.582, 2.998, 24.984], [4.33, 2.676, 26.803], [5.83, 4.378, 18.921], [7.827, 0.238, 26.753], [9.57, 0.278, 24.794], [3.558, 7.422, 16.317], [3.931, 3.671, 19.09], [0.834, 2.676, 26.802], [2.577, 0.273, 24.792], [3.884, 2.905, 21.122], [4.152, 1.622, 22.644], [5.644, 4.301, 20.968], [0.276, 7.12, 17.782], [4.213, 9.556, 23.167], [2.497, 4.397, 21.09], [1.671, 2.115, 17.362], [0.832, 9.364, 25.276], [9.58, 8.252, 24.989], [6.077, 0.277, 24.793], [0.828, 0.235, 26.746], [4.332, 4.115, 25.276], [2.578, 5.523, 24.792], [7.814, 4.885, 23.053], [5.559, 1.733, 20.031], [6.082, 6.778, 26.378], [6.076, 5.526, 24.791], [5.91, 5.504, 22.611], [2.42, 1.536, 20.768], [10.179, 9.963, 20.959], [4.332, 0.235, 26.749], [4.61, 6.147, 18.546], [6.083, 8.251, 24.99], [7.525, 3.268, 18.495], [9.569, 5.527, 24.792], [2.463, 0.393, 22.59], [9.748, 5.568, 22.632], [9.581, 3.002, 24.989], [2.582, 1.528, 26.376], [7.951, 9.408, 17.078], [4.331, 5.484, 26.747], [0.93, 8.74, 18.818], [9.492, 4.498, 20.88], [0.803, 4.438, 23.188], [5.195, 6.597, 16.629], [4.14, 10.226, 18.5], [6.329, 0.77, 22.535], [6.987, 2.442, 14.746], [9.996, 2.646, 18.922], [6.228, 7.173, 21.329], [5.684, 0.142, 19.117], [8.925, 7.787, 18.025], [0.457, 5.309, 10.684], [5.326, 3.882, 14.441], [1.082, 6.981, 15.894], [1.972, 4.856, 17.603], [6.784, 8.122, 13.477], [4.257, 4.263, 23.085], [3.076, 5.127, 15.294], [3.979, 2.851, 16.159], [7.823, 1.009, 13.11], [5.556, 6.431, 14.868], [7.444, 5.087, 13.312], [9.725, 0.228, 22.611], [9.065, 4.139, 19.18], [8.924, 5.444, 14.208], [8.544, 2.086, 16.427], [6.679, 0.575, 17.587], [9.093, 4.314, 15.527], [4.404, 1.882, 12.906], [5.502, 9.79, 20.842], [1.326, 3.171, 14.936], [0.788, 9.467, 23.176], [2.52, 9.368, 21.185], [7.684, 9.672, 15.089], [9.777, 5.202, 17.968], [7.114, 9.24, 19.122], [9.443, 0.145, 17.358], [8.146, 9.686, 23.128], [0.952, 0.599, 19.057], [2.353, 3.458, 16.435], [7.482, 5.625, 19.351], [0.967, 6.38, 19.534]]}, "structure_after_r2SCAN": {"cell_angstrom": [10.5, 10.5, 32.0], "elements": "Si O O O O O O Si O Si O O Si O Si Si O O O O O O O Si O Si Si Si O Si O O Si O Si O O O Si Si O O O O O O Si Si O O O O O O Si Si O O O O O Si Si O O O O Si O Si O Si O Hf Hf O Hf Hf Hf O O Hf Hf O O Hf Hf O Hf O O O O O O O Hf O Hf Hf O O O Hf O O O O O O Hf O O Hf O O O Hf O O O Hf O O O Hf O Hf O O O O O O O Hf Hf O Hf Hf O O O O W O La O O O W O O La O O La O O O La O O W W W La O O O O O O O O O O O O La W O O", "tags": "000101010101000101100110101010011100000101101001111000110010110010111110122221212221221211212122211112212211221111111222222112211121212112212111111111111111111111111111111111111111111", "positions_angstrom": [[4.192, 7.309, 6.317], [10.113, 2.678, 6.993], [5.676, 0.878, 5.195], [3.054, 7.227, 13.469], [7.445, 2.252, 6.7], [6.289, 9.796, 12.22], [2.158, 2.069, 6.472], [5.072, 9.917, 11.176], [2.629, 6.923, 6.089], [2.822, 6.638, 14.987], [1.363, 6.406, 8.418], [2.458, 7.176, 10.823], [7.486, 5.762, 8.651], [6.693, 7.176, 8.538], [5.198, 10.013, 6.014], [9.438, 1.399, 10.307], [8.448, 8.192, 6.45], [7.165, 5.272, 10.211], [3.674, 10.02, 11.987], [10.499, 6.681, 6.05], [5.989, 3.708, 5.327], [3.009, 2.532, 10.804], [10.505, 8.106, 9.896], [3.377, 1.341, 7.267], [9.318, 10.357, 10.922], [1.363, 6.176, 6.79], [3.518, 0.468, 13.363], [5.959, 2.256, 6.077], [5.215, 0.934, 10.482], [1.162, 3.162, 7.153], [6.44, 9.789, 7.035], [0.656, 3.254, 12.323], [1.057, 6.855, 9.944], [0.559, 1.492, 10.136], [8.837, 1.728, 7.298], [5.156, 6.067, 5.958], [8.263, 9.516, 8.853], [6.666, 4.734, 7.697], [5.213, 7.354, 9.155], [0.914, 2.199, 13.563], [4.788, 8.552, 5.411], [5.389, 3.586, 11.165], [4.727, 5.843, 9.579], [4.737, 2.256, 7.177], [8.736, 2.293, 11.405], [1.644, 3.34, 8.709], [6.424, 5.077, 6.103], [5.609, 5.127, 10.728], [4.948, 6.051, 11.983], [10.044, 1.595, 14.11], [8.987, 7.165, 15.147], [8.926, 6.031, 7.968], [8.643, 1.626, 8.905], [3.774, 10.405, 6.683], [4.512, 2.19, 11.259], [0.985, 4.79, 12.046], [4.245, 7.67, 7.915], [7.83, 5.786, 5.603], [5.103, 8.582, 10.214], [1.404, 4.589, 6.467], [8.248, 7.992, 11.225], [9.06, 8.9, 10.194], [8.938, 6.659, 6.457], [8.978, 0.225, 6.685], [3.95, 10.38, 14.712], [2.813, 1.052, 8.764], [2.002, 1.097, 13.175], [1.962, 2.079, 9.669], [2.592, 4.981, 12.155], [3.281, 6.449, 12.06], [10.807, 5.663, 13.267], [8.029, 9.513, 7.243], [6.673, 7.91, 16.697], [10.166, 1.357, 25.978], [4.918, 9.19, 24.877], [1.42, 7.751, 26.401], [6.667, 1.355, 25.978], [1.375, 8.054, 20.714], [10.166, 6.606, 25.977], [4.927, 6.646, 22.741], [3.168, 8.074, 24.584], [8.416, 9.193, 24.88], [3.168, 6.603, 25.974], [3.725, 6.615, 20.586], [1.414, 5.311, 26.344], [1.417, 3.94, 24.875], [3.321, 5.311, 19.116], [8.412, 5.313, 26.35], [3.176, 5.426, 22.334], [1.532, 6.643, 22.163], [8.418, 2.505, 26.404], [1.226, 1.225, 22.497], [6.668, 2.826, 24.589], [6.283, 4.92, 16.46], [8.419, 7.755, 26.405], [4.917, 7.752, 26.403], [8.416, 3.943, 24.878], [9.846, 7.122, 20.933], [8.346, 7.337, 19.691], [4.952, 8.07, 21.317], [9.117, 1.421, 21.747], [3.168, 2.823, 24.583], [4.915, 2.502, 26.403], [6.324, 4.353, 18.534], [8.412, 0.064, 26.353], [10.155, 0.104, 24.393], [3.808, 7.362, 16.129], [4.466, 3.566, 18.647], [1.42, 2.502, 26.402], [3.163, 0.099, 24.392], [4.394, 2.658, 20.614], [4.693, 1.476, 22.208], [6.16, 4.119, 20.557], [0.831, 6.921, 17.608], [4.837, 9.427, 22.779], [3.023, 4.141, 20.715], [2.092, 2.174, 17.146], [1.418, 9.19, 24.876], [10.166, 8.078, 24.589], [6.663, 0.103, 24.393], [1.414, 0.061, 26.346], [4.917, 3.941, 24.876], [3.164, 5.349, 24.391], [8.39, 4.691, 22.668], [6.043, 1.479, 19.604], [6.668, 6.604, 25.977], [6.661, 5.352, 24.391], [6.484, 5.302, 22.225], [2.957, 1.277, 20.332], [10.669, 9.895, 20.584], [4.918, 0.061, 26.348], [5.1, 6.139, 18.263], [6.668, 8.076, 24.589], [7.915, 3.176, 18.099], [10.155, 5.353, 24.392], [3.06, 0.199, 22.179], [10.347, 5.381, 22.266], [10.167, 2.828, 24.589], [3.168, 1.354, 25.976], [8.543, 9.096, 16.678], [4.917, 5.31, 26.347], [1.435, 8.58, 18.574], [10.06, 4.254, 20.549], [1.392, 4.245, 22.798], [5.512, 6.652, 16.379], [4.725, 9.871, 18.131], [6.841, 0.578, 22.134], [7.244, 2.465, 14.587], [10.276, 2.364, 18.54], [6.798, 6.965, 20.976], [6.246, -0.118, 18.724], [9.468, 7.533, 17.828], [0.451, 5.515, 10.699], [5.68, 3.951, 14.204], [1.352, 6.858, 15.626], [2.441, 4.917, 17.295], [7.215, 7.974, 13.29], [4.845, 4.096, 22.717], [3.382, 5.104, 14.941], [4.327, 2.859, 15.814], [7.918, 0.957, 13.013], [5.77, 6.509, 14.591], [7.937, 5.351, 13.381], [10.26, 0.148, 22.258], [9.509, 3.944, 18.885], [9.354, 5.596, 14.399], [8.87, 1.867, 16.23], [7.225, 0.297, 17.179], [9.406, 4.262, 15.508], [4.51, 1.86, 12.861], [6.124, 9.549, 20.467], [1.562, 3.19, 14.735], [1.317, 9.25, 22.716], [3.132, 9.11, 20.862], [8.119, 9.656, 14.738], [10.376, 4.993, 17.784], [7.746, 9.061, 18.762], [9.986, -0.136, 16.98], [8.715, 9.544, 22.727], [1.397, 0.391, 18.573], [2.723, 3.472, 16.141], [8.052, 5.461, 19.064], [1.531, 6.266, 19.379]]}, "run_times": ["melt and quench of 2 cells with the learned potential PET-MAD, 64 runs (183 atoms): 2,870 to 6,989 s each on 4 vCPUs (AMD EPYC, Intel Xeon).", "r²SCAN relaxation, 127 runs (183 atoms): 169 to 1,057 s each on 16 vCPUs (AMD EPYC, Intel Xeon).", "HSE06 single point, 3 runs (183 atoms): 567 to 1,254 s each on 16 vCPUs (AMD EPYC, Intel Xeon)."]}